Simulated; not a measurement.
{"material": "amorphous Al₂Hf₂O₇ on GaAs", "family": "amorphous insulators on silicon, germanium and other cubic channels", "design": {"channel": "GaAs", "host": "Hf", "guest": "Al", "share": 0.5, "nitrogen": 0}, "what": "one periodic stack of amorphous Al₂Hf₂O₇ and GaAs(001), with two interfaces", "formula": "Al26Ga48Hf26As40O103", "method": "A stack is periodic, with two abrupt interfaces on GaAs(001), and has no native oxide, interlayer, hydrogen or fixed charge. Both of the channel's faces end in Ga. The insulator has just enough extra anions to take the electrons of the faces' cut bonds. The insulator was melted and quenched between the faces by the learned potential PET-MAD, with every mass set to 25 u, under restraints that keep the channel whole, its back bonds free of anions, the anions apart and the film unpolarised. Then r²SCAN relaxed it for up to about eight steps at one k-point, with the channel's inner planes held, and lined up the two sides by the potentials at their atoms. The insulator's edges are medians over 6 cells of the glass alone, which PET-MAD quenched and r²SCAN relaxed. They are from PBE0 with 1/ε∞ of exact exchange, in one snapshot of PET-MAD's zero-point and 300 K vibrations. The channel's edges are HSE06's at r²SCAN's lattice, with the valence edge raised as spin–orbit coupling raises r²SCAN's. The code is our DFT code, but for the channel's lattice and spin–orbit shift and the glass's ε∞, which are VASP's.", "check_against_measurements": {"summary": "This method failed its check, against internal photoemission from one group on 12 channels and photoemission from seven groups on silicon. Between channels, a change in the insulator's conduction edge over the channel's valence edge was 0.68 eV off (root mean square), where 0.5 was allowed and predicting no change gives 0.70. A change of insulator was 0.69 eV off for electrons, against 0.64, and 0.87 for holes, against 0.92. Without silica, both were about twice as far off as predicting no change. Against internal photoemission, the conduction edges of insulators other than silica lay 0.5 eV too low on silicon, on average, and 0.5 eV too high on germanium. Barriers for holes were 0.7 eV too high on average, and Al₂O₃'s and HfO₂'s on silicon 0.9 to 2.3 eV too high. Nine of the alloy channels weren't compared, SiGe among them. The channel's gap, which the barrier for electrons subtracts, is unchecked, as are the density, the permittivity and the bonds.", "properties": {}}, "caveats": ["The potential feels no long-range field, and it sets where the ions near the interface end up, and so the interface's dipole. Melting eight pairs again in r²SCAN moved their mean barriers by up to 0.7 eV, and the standard errors leave that out.", "A stack has a gap if r²SCAN gives it over 0.3 eV at its one k-point. The others are averaged in, and the mean is unsound if they are the majority.", "By our own rule, a cell is partly crystallised if its cations' strongest Bragg peak is over half a perfect crystal's. Glassy ones have 0.15 to 0.4 of it, and some lie between.", "The hybrid's gaps of these glasses can miss those of real films by about 2 eV either way. Silica's is 9.9 eV against a measured 8.9 (Afanas'ev and Stesmans, 2000)."], "against_photoemission": "This very pair wasn't compared. In the check's Al₂O₃ on GaAs, the insulator's conduction edge over the channel's valence edge is 0.12 eV below one group's measured value, and the barrier for holes is 1.19 eV above what follows from that group's gap of the insulator. In the check's AlLaO₃ on GaAs, the insulator's conduction edge over the channel's valence edge is 0.48 eV above one group's measured value, and the barrier for holes is 0.13 eV below what follows from that group's gap of the insulator. This design may miss by another amount.", "this_stack": {"electron_barrier_ev": 2.32, "hole_barrier_ev": 3.091, "r2scan_gap_at_one_k_point_ev": 1.833}, "mean_of_all_stacks": {"electron_barrier_ev": 2.198, "hole_barrier_ev": 3.213, "percent_with_a_gap": 100.0}, "partly_crystallised": false, "strongest_bragg_peak_of_the_cations": 0.232, "mean_atom_of_the_channel_faces": {"bonds_to_insulator_anions": 2.062, "bonds_to_insulator_cations": 0.062, "bonds_along_the_face": 0.0, "share_with_under_four_bonds": 0.0}, "largest_force_left_ev_angstrom": 0.073, "quench_ps": 14.1, "structure_from_learned_potential": {"lattice_angstrom": [[11.336, 0.0, 0.0], [0.0, 11.336, 0.0], [0.0, 0.0, 31.463]], "sites_fractional": [["Ga", 0.956, 0.9578, 0.4563], ["Ga", 0.2655, 0.3032, 0.4619], ["Ga", 0.0221, 0.5276, 0.4546], ["Ga", 0.2264, 0.7476, 0.4437], ["Ga", 0.5061, 0.0011, 0.4459], ["Ga", 0.7308, 0.2297, 0.4473], ["Ga", 0.5291, 0.5337, 0.4546], ["Ga", 0.7495, 0.7486, 0.4381], ["As", 0.1262, 0.382, 0.41], ["As", 0.3574, 0.1274, 0.4107], ["As", 0.1026, 0.8755, 0.4037], ["As", 0.3751, 0.6261, 0.408], ["As", 0.6218, 0.3813, 0.4078], ["As", 0.8737, 0.1146, 0.4079], ["As", 0.6182, 0.8744, 0.3997], ["As", 0.885, 0.6203, 0.4033], ["Ga", 0.999, 0.246, 0.3628], ["Ga", 0.2447, 0.0005, 0.3624], ["Ga", 0.9977, 0.7478, 0.3572], ["Ga", 0.2527, 0.5, 0.3612], ["Ga", 0.4925, 0.248, 0.3638], ["Ga", 0.7511, 0.002, 0.3589], ["Ga", 0.4929, 0.7459, 0.3587], ["Ga", 0.7491, 0.4956, 0.3609], ["As", 0.125, 0.125, 0.3153], ["As", 0.375, 0.375, 0.3153], ["As", 0.125, 0.625, 0.3153], ["As", 0.375, 0.875, 0.3153], ["As", 0.625, 0.125, 0.3153], ["As", 0.875, 0.375, 0.3153], ["As", 0.625, 0.625, 0.3153], ["As", 0.875, 0.875, 0.3153], ["Ga", 0.0, 0.0, 0.2702], ["Ga", 0.25, 0.25, 0.2702], ["Ga", 0.0, 0.5, 0.2702], ["Ga", 0.25, 0.75, 0.2702], ["Ga", 0.5, 0.0, 0.2702], ["Ga", 0.75, 0.25, 0.2702], ["Ga", 0.5, 0.5, 0.2702], ["Ga", 0.75, 0.75, 0.2702], ["As", 0.125, 0.375, 0.2252], ["As", 0.375, 0.125, 0.2252], ["As", 0.125, 0.875, 0.2252], ["As", 0.375, 0.625, 0.2252], ["As", 0.625, 0.375, 0.2252], ["As", 0.875, 0.125, 0.2252], ["As", 0.625, 0.875, 0.2252], ["As", 0.875, 0.625, 0.2252], ["Ga", 0.0, 0.25, 0.1802], ["Ga", 0.25, 0.0, 0.1802], ["Ga", 0.0, 0.75, 0.1802], ["Ga", 0.25, 0.5, 0.1802], ["Ga", 0.5, 0.25, 0.1802], ["Ga", 0.75, 0.0, 0.1802], ["Ga", 0.5, 0.75, 0.1802], ["Ga", 0.75, 0.5, 0.1802], ["As", 0.125, 0.125, 0.1351], ["As", 0.375, 0.375, 0.1351], ["As", 0.125, 0.625, 0.1351], ["As", 0.375, 0.875, 0.1351], ["As", 0.625, 0.125, 0.1351], ["As", 0.875, 0.375, 0.1351], ["As", 0.625, 0.625, 0.1351], ["As", 0.875, 0.875, 0.1351], ["Ga", 0.9974, 0.0044, 0.0913], ["Ga", 0.2562, 0.2465, 0.0874], ["Ga", 0.9939, 0.5055, 0.0896], ["Ga", 0.2575, 0.7446, 0.0918], ["Ga", 0.5018, 0.0005, 0.0889], ["Ga", 0.7444, 0.2557, 0.0885], ["Ga", 0.5001, 0.4986, 0.0887], ["Ga", 0.7569, 0.7497, 0.0897], ["As", 0.1285, 0.3856, 0.0472], ["As", 0.3896, 0.122, 0.0389], ["As", 0.1279, 0.8735, 0.0529], ["As", 0.3917, 0.6378, 0.0444], ["As", 0.6184, 0.3769, 0.039], ["As", 0.8786, 0.1352, 0.0456], ["As", 0.6437, 0.8843, 0.0449], ["As", 0.8649, 0.6258, 0.0397], ["Ga", 0.9689, 0.2996, 0.007], ["Ga", 0.2318, 0.006, 0.0063], ["Ga", 0.0298, 0.733, 0.0079], ["Ga", 0.2516, 0.5169, 0.0051], ["Ga", 0.548, 0.2172, 0.9897], ["Ga", 0.7567, 0.019, 0.9979], ["Ga", 0.5274, 0.7675, 0.9979], ["Ga", 0.7153, 0.517, 0.9882], ["O", 0.1406, 0.5701, 0.8252], ["Al", 0.8328, 0.1013, 0.7966], ["Hf", 0.288, 0.8777, 0.8172], ["O", 0.867, 0.1513, 0.6093], ["O", 0.5967, 0.0201, 0.8806], ["O", 0.4005, 0.8607, 0.5708], ["Hf", 0.7477, 0.0889, 0.8996], ["Al", 0.8578, 0.8551, 0.8335], ["O", 0.8124, 0.6955, 0.5332], ["O", 0.7551, 0.03, 0.7528], ["O", 0.0822, 0.4344, 0.6378], ["O", 0.076, 0.2124, 0.6171], ["O", 0.8271, 0.9718, 0.943], ["Hf", 0.7794, 0.8335, 0.7461], ["O", 0.3469, 0.7119, 0.8207], ["Al", 0.6394, 0.1166, 0.7298], ["Hf", 0.6344, 0.3426, 0.6802], ["Hf", 0.8822, 0.5479, 0.5608], ["Hf", 0.5162, 0.0784, 0.8224], ["O", 0.4142, 0.6568, 0.7255], ["O", 0.4849, 0.7246, 0.6412], ["O", 0.5916, 0.6461, 0.9655], ["O", 0.1632, 0.6185, 0.9011], ["O", 0.4985, 0.5622, 0.513], ["Hf", 0.4982, 0.176, 0.5142], ["Al", 0.5997, 0.5138, 0.8276], ["O", 0.1987, 0.0507, 0.8315], ["Hf", 0.3354, 0.311, 0.9196], ["Hf", 0.3496, 0.1959, 0.7244], ["O", 0.8934, 0.6613, 0.8201], ["O", 0.3123, 0.3963, 0.8643], ["O", 0.0126, 0.9695, 0.5092], ["O", 0.3255, 0.1389, 0.5295], ["O", 0.8117, 0.3951, 0.6843], ["Hf", 0.6988, 0.0988, 0.6146], ["O", 0.7177, 0.4887, 0.9304], ["O", 0.7881, 0.2509, 0.8907], ["Al", 0.3976, 0.3444, 0.8166], ["O", 0.0429, 0.0283, 0.6832], ["O", 0.0888, 0.2891, 0.7869], ["O", 0.3104, 0.3344, 0.592], ["Hf", 0.3419, 0.7104, 0.6021], ["Hf", 0.3851, 0.4334, 0.5391], ["O", 0.4929, 0.1048, 0.7531], ["O", 0.0437, 0.029, 0.9128], ["O", 0.9918, 0.8976, 0.6104], ["O", 0.4479, 0.3252, 0.6789], ["O", 0.1894, 0.7262, 0.6356], ["Hf", 0.17, 0.4485, 0.7796], ["O", 0.8368, 0.0147, 0.8476], ["O", 0.9587, 0.4667, 0.5038], ["O", 0.6293, 0.8521, 0.715], ["Hf", 0.0115, 0.637, 0.8648], ["O", 0.7546, 0.7135, 0.6453], ["O", 0.1845, 0.8562, 0.7687], ["Hf", 0.8551, 0.387, 0.9218], ["Hf", 0.2843, 0.9502, 0.5322], ["O", 0.1909, 0.7984, 0.5585], ["O", 0.6358, 0.1449, 0.6744], ["Al", 0.6467, 0.646, 0.5245], ["Hf", 0.6376, 0.8335, 0.6536], ["O", 0.1924, 0.8398, 0.8737], ["Hf", 0.1404, 0.5663, 0.6694], ["O", 0.2878, 0.5899, 0.5567], ["O", 0.9867, 0.6312, 0.6831], ["Al", 0.9259, 0.9432, 0.6591], ["Al", 0.5734, 0.7884, 0.823], ["O", 0.8107, 0.9734, 0.5576], ["O", 0.2547, 0.1915, 0.6734], ["O", 0.2498, 0.9297, 0.9522], ["O", 0.2732, 0.8579, 0.4813], ["O", 0.922, 0.8586, 0.7064], ["O", 0.2198, 0.3556, 0.5178], ["O", 0.4727, 0.9016, 0.805], ["O", 0.4871, 0.4708, 0.5985], ["O", 0.7164, 0.8309, 0.8095], ["Al", 0.1038, 0.1699, 0.6713], ["O", 0.9492, 0.4948, 0.8874], ["Al", 0.5433, 0.9317, 0.5561], ["O", 0.8205, 0.8647, 0.4724], ["O", 0.4898, 0.8736, 0.9565], ["O", 0.929, 0.807, 0.88], ["O", 0.539, 0.3256, 0.5427], ["O", 0.3723, 0.6773, 0.9162], ["Al", 0.4158, 0.6301, 0.7775], ["O", 0.7412, 0.4673, 0.8073], ["O", 0.567, 0.7785, 0.8799], ["O", 0.0303, 0.2046, 0.5314], ["Al", 0.9566, 0.902, 0.9233], ["O", 0.8999, 0.3661, 0.5708], ["O", 0.4835, 0.2544, 0.9388], ["O", 0.3855, 0.9685, 0.8747], ["O", 0.3361, 0.5465, 0.651], ["O", 0.1696, 0.6533, 0.9877], ["O", 0.215, 0.0917, 0.7475], ["O", 0.2933, 0.4327, 0.9581], ["O", 0.3101, 0.3095, 0.7701], ["O", 0.5612, 0.6455, 0.7994], ["Al", 0.8529, 0.5573, 0.7825], ["O", 0.9297, 0.8685, 0.7847], ["O", 0.1142, 0.112, 0.9966], ["Hf", 0.222, 0.0134, 0.8939], ["Al", 0.3843, 0.4004, 0.6349], ["Hf", 0.188, 0.2224, 0.5648], ["Al", 0.0785, 0.151, 0.9461], ["Al", 0.9603, 0.3122, 0.7511], ["O", 0.2153, 0.1812, 0.9191], ["O", 0.6741, 0.3038, 0.6172], ["Hf", 0.0492, 0.9428, 0.744], ["O", 0.0354, 0.6493, 0.5694], ["O", 0.8442, 0.2558, 0.7825], ["O", 0.5998, 0.135, 0.4634], ["O", 0.8588, 0.4071, 0.9869], ["O", 0.6497, 0.2758, 0.7396], ["Hf", 0.974, 0.0486, 0.5647], ["O", 0.4678, 0.9804, 0.505], ["Al", 0.6202, 0.406, 0.5799], ["O", 0.7922, 0.649, 0.7412], ["O", 0.6687, 0.1228, 0.9648], ["O", 0.6713, 0.1625, 0.8165], ["O", 0.9868, 0.2691, 0.9474], ["Al", 0.9255, 0.3148, 0.5196], ["Hf", 0.9322, 0.3393, 0.6341], ["O", 0.8001, 0.2669, 0.496], ["O", 0.1338, 0.6385, 0.4794], ["Al", 0.5307, 0.651, 0.9134], ["O", 0.035, 0.8002, 0.9533], ["O", 0.5121, 0.5435, 0.8733], ["O", 0.6275, 0.8083, 0.5363], ["O", 0.7751, 0.9631, 0.6507], ["O", 0.6043, 0.5207, 0.6812], ["O", 0.9695, 0.4662, 0.7636], ["Al", 0.4705, 0.6044, 0.6792], ["O", 0.35, 0.5028, 0.7998], ["O", 0.1916, 0.5079, 0.7243], ["Al", 0.1357, 0.1421, 0.7917], ["O", 0.5487, 0.3757, 0.8102], ["Al", 0.6937, 0.3118, 0.793], ["O", 0.6992, 0.5204, 0.5555], ["Al", 0.1595, 0.6571, 0.5339], ["Hf", 0.8187, 0.5824, 0.6791], ["Hf", 0.2186, 0.7538, 0.9369], ["O", 0.6577, 0.6409, 0.4675], ["Al", 0.7832, 0.8478, 0.5278], ["O", 0.5919, 0.0952, 0.5585], ["Al", 0.0807, 0.7789, 0.5987], ["O", 0.4105, 0.2004, 0.84], ["Hf", 0.3044, 0.5777, 0.8632], ["O", 0.8679, 0.5174, 0.6218], ["O", 0.9938, 0.081, 0.7797], ["Al", 0.5059, 0.9092, 0.9045], ["O", 0.583, 0.9478, 0.611], ["O", 0.1629, 0.0399, 0.5696], ["O", 0.4154, 0.343, 0.4796], ["O", 0.0025, 0.2656, 0.6987]]}, "structure_after_r2scan": {"lattice_angstrom": [[11.336, 0.0, 0.0], [0.0, 11.336, 0.0], [0.0, 0.0, 31.463]], "sites_fractional": [["Ga", 0.9533, 0.9556, 0.457], ["Ga", 0.2713, 0.2926, 0.4605], ["Ga", 0.0254, 0.5239, 0.454], ["Ga", 0.226, 0.7445, 0.4436], ["Ga", 0.509, 0.9958, 0.4462], ["Ga", 0.732, 0.227, 0.4473], ["Ga", 0.5318, 0.5329, 0.4544], ["Ga", 0.7506, 0.747, 0.4385], ["As", 0.1296, 0.3785, 0.4097], ["As", 0.359, 0.1225, 0.4112], ["As", 0.101, 0.8734, 0.4043], ["As", 0.376, 0.6244, 0.4082], ["As", 0.6226, 0.3793, 0.4082], ["As", 0.8747, 0.1132, 0.4078], ["As", 0.6195, 0.8715, 0.3994], ["As", 0.886, 0.6184, 0.4038], ["Ga", 0.9997, 0.2462, 0.3629], ["Ga", 0.2426, 0.998, 0.3626], ["Ga", 0.9966, 0.7466, 0.3573], ["Ga", 0.2524, 0.4997, 0.3612], ["Ga", 0.4929, 0.2476, 0.3641], ["Ga", 0.7511, 0.0012, 0.359], ["Ga", 0.492, 0.7446, 0.3586], ["Ga", 0.7488, 0.495, 0.3611], ["As", 0.125, 0.125, 0.3153], ["As", 0.375, 0.375, 0.3153], ["As", 0.125, 0.625, 0.3153], ["As", 0.375, 0.875, 0.3153], ["As", 0.625, 0.125, 0.3153], ["As", 0.875, 0.375, 0.3153], ["As", 0.625, 0.625, 0.3153], ["As", 0.875, 0.875, 0.3153], ["Ga", 0.0, 0.0, 0.2702], ["Ga", 0.25, 0.25, 0.2702], ["Ga", 0.0, 0.5, 0.2702], ["Ga", 0.25, 0.75, 0.2702], ["Ga", 0.5, 0.0, 0.2702], ["Ga", 0.75, 0.25, 0.2702], ["Ga", 0.5, 0.5, 0.2702], ["Ga", 0.75, 0.75, 0.2702], ["As", 0.125, 0.375, 0.2252], ["As", 0.375, 0.125, 0.2252], ["As", 0.125, 0.875, 0.2252], ["As", 0.375, 0.625, 0.2252], ["As", 0.625, 0.375, 0.2252], ["As", 0.875, 0.125, 0.2252], ["As", 0.625, 0.875, 0.2252], ["As", 0.875, 0.625, 0.2252], ["Ga", 0.0, 0.25, 0.1802], ["Ga", 0.25, 0.0, 0.1802], ["Ga", 0.0, 0.75, 0.1802], ["Ga", 0.25, 0.5, 0.1802], ["Ga", 0.5, 0.25, 0.1802], ["Ga", 0.75, 0.0, 0.1802], ["Ga", 0.5, 0.75, 0.1802], ["Ga", 0.75, 0.5, 0.1802], ["As", 0.125, 0.125, 0.1351], ["As", 0.375, 0.375, 0.1351], ["As", 0.125, 0.625, 0.1351], ["As", 0.375, 0.875, 0.1351], ["As", 0.625, 0.125, 0.1351], ["As", 0.875, 0.375, 0.1351], ["As", 0.625, 0.625, 0.1351], ["As", 0.875, 0.875, 0.1351], ["Ga", 0.9983, 0.0031, 0.0912], ["Ga", 0.2568, 0.2447, 0.0875], ["Ga", 0.9943, 0.5041, 0.0895], ["Ga", 0.2579, 0.7437, 0.0918], ["Ga", 0.5024, 0.9993, 0.0889], ["Ga", 0.7443, 0.2546, 0.0884], ["Ga", 0.501, 0.4975, 0.0885], ["Ga", 0.7571, 0.7484, 0.0898], ["As", 0.1264, 0.3803, 0.0472], ["As", 0.3878, 0.119, 0.0388], ["As", 0.1258, 0.8695, 0.0527], ["As", 0.3909, 0.6358, 0.044], ["As", 0.6174, 0.3732, 0.0388], ["As", 0.8773, 0.1315, 0.0456], ["As", 0.6423, 0.8815, 0.0452], ["As", 0.8635, 0.622, 0.0398], ["Ga", 0.9666, 0.2947, 0.0068], ["Ga", 0.2307, 0.0001, 0.0061], ["Ga", 0.0283, 0.7275, 0.008], ["Ga", 0.2505, 0.5114, 0.0062], ["Ga", 0.5459, 0.2117, 0.9899], ["Ga", 0.7556, 0.0139, 0.9979], ["Ga", 0.5266, 0.7641, 0.9977], ["Ga", 0.7143, 0.5128, 0.9883], ["O", 0.1424, 0.5547, 0.8263], ["Al", 0.8332, 0.0947, 0.7962], ["Hf", 0.2879, 0.8681, 0.8183], ["O", 0.8713, 0.1457, 0.6101], ["O", 0.5968, 0.0127, 0.88], ["O", 0.4047, 0.8516, 0.5711], ["Hf", 0.7444, 0.085, 0.9007], ["Al", 0.8573, 0.8575, 0.8346], ["O", 0.8186, 0.6899, 0.5328], ["O", 0.7568, 0.02, 0.7532], ["O", 0.086, 0.423, 0.6383], ["O", 0.0807, 0.1997, 0.6161], ["O", 0.8251, 0.9651, 0.9433], ["Hf", 0.7824, 0.8184, 0.7474], ["O", 0.3454, 0.7014, 0.8212], ["Al", 0.6435, 0.1062, 0.7286], ["Hf", 0.6383, 0.3319, 0.6794], ["Hf", 0.8867, 0.5396, 0.5601], ["Hf", 0.5196, 0.0677, 0.8201], ["O", 0.4192, 0.6466, 0.7257], ["O", 0.4888, 0.7144, 0.6414], ["O", 0.5921, 0.6414, 0.9662], ["O", 0.1651, 0.61, 0.9011], ["O", 0.5024, 0.5556, 0.5129], ["Hf", 0.5023, 0.1692, 0.514], ["Al", 0.601, 0.5037, 0.8277], ["O", 0.1947, 0.0391, 0.8324], ["Hf", 0.3319, 0.3043, 0.9208], ["Hf", 0.3518, 0.1833, 0.7242], ["O", 0.9024, 0.6441, 0.8183], ["O", 0.3177, 0.3843, 0.8645], ["O", 0.0075, 0.9596, 0.5105], ["O", 0.3307, 0.129, 0.5298], ["O", 0.8158, 0.3847, 0.6844], ["Hf", 0.7043, 0.0872, 0.6134], ["O", 0.7138, 0.4807, 0.9309], ["O", 0.7832, 0.2462, 0.8907], ["Al", 0.398, 0.3346, 0.8152], ["O", 0.0461, 0.0157, 0.6835], ["O", 0.0917, 0.2783, 0.7865], ["O", 0.3138, 0.3258, 0.5911], ["Hf", 0.3477, 0.7006, 0.6015], ["Hf", 0.3895, 0.4251, 0.5383], ["O", 0.4971, 0.0917, 0.7513], ["O", 0.0426, 0.0196, 0.9139], ["O", 0.997, 0.888, 0.6111], ["O", 0.4515, 0.3143, 0.6776], ["O", 0.1962, 0.7176, 0.6349], ["Hf", 0.1701, 0.4397, 0.7785], ["O", 0.8373, 0.0127, 0.8479], ["O", 0.9627, 0.4602, 0.503], ["O", 0.6355, 0.8399, 0.715], ["Hf", 0.0125, 0.6305, 0.8647], ["O", 0.7567, 0.702, 0.6443], ["O", 0.1839, 0.845, 0.7701], ["Hf", 0.8528, 0.3812, 0.9221], ["Hf", 0.2896, 0.9414, 0.5321], ["O", 0.1947, 0.7893, 0.5575], ["O", 0.6424, 0.1348, 0.6734], ["Al", 0.6521, 0.6403, 0.5245], ["Hf", 0.6421, 0.8231, 0.6535], ["O", 0.1909, 0.8302, 0.8745], ["Hf", 0.1445, 0.5573, 0.6682], ["O", 0.2916, 0.5807, 0.5562], ["O", 0.9903, 0.6238, 0.6803], ["Al", 0.9293, 0.9301, 0.6599], ["Al", 0.5746, 0.7784, 0.8239], ["O", 0.8108, 0.9682, 0.5601], ["O", 0.2574, 0.1761, 0.6735], ["O", 0.2505, 0.9203, 0.9528], ["O", 0.2761, 0.8562, 0.48], ["O", 0.9232, 0.8472, 0.7075], ["O", 0.2236, 0.3448, 0.5162], ["O", 0.474, 0.89, 0.8054], ["O", 0.4901, 0.4632, 0.5974], ["O", 0.7188, 0.8202, 0.8111], ["Al", 0.1065, 0.1568, 0.6703], ["O", 0.948, 0.493, 0.8903], ["Al", 0.547, 0.9236, 0.5564], ["O", 0.8176, 0.8638, 0.473], ["O", 0.4942, 0.8735, 0.957], ["O", 0.9259, 0.8001, 0.8797], ["O", 0.5444, 0.3179, 0.5422], ["O", 0.3736, 0.6676, 0.9175], ["Al", 0.416, 0.6209, 0.7777], ["O", 0.7419, 0.4572, 0.8064], ["O", 0.5658, 0.7701, 0.8806], ["O", 0.0338, 0.1951, 0.5304], ["Al", 0.954, 0.8938, 0.9236], ["O", 0.9087, 0.3582, 0.5698], ["O", 0.4799, 0.2462, 0.939], ["O", 0.3837, 0.9579, 0.8752], ["O", 0.34, 0.536, 0.6508], ["O", 0.1672, 0.6463, 0.9886], ["O", 0.2204, 0.0801, 0.749], ["O", 0.2916, 0.4267, 0.9589], ["O", 0.3119, 0.3034, 0.7677], ["O", 0.5615, 0.6363, 0.8], ["Al", 0.8567, 0.5429, 0.7814], ["O", 0.9307, 0.861, 0.7861], ["O", 0.1144, 0.1075, 0.9969], ["Hf", 0.2208, 0.0045, 0.8947], ["Al", 0.3887, 0.3909, 0.6339], ["Hf", 0.1929, 0.2136, 0.5634], ["Al", 0.0759, 0.1434, 0.9464], ["Al", 0.9635, 0.2986, 0.7502], ["O", 0.2134, 0.1731, 0.9195], ["O", 0.6786, 0.2963, 0.6164], ["Hf", 0.0504, 0.9326, 0.7448], ["O", 0.0403, 0.6395, 0.5699], ["O", 0.8459, 0.2476, 0.782], ["O", 0.6037, 0.1289, 0.4632], ["O", 0.8576, 0.4033, 0.9871], ["O", 0.6511, 0.2655, 0.739], ["Hf", 0.9786, 0.0423, 0.5658], ["O", 0.4734, 0.971, 0.5049], ["Al", 0.6246, 0.3989, 0.5794], ["O", 0.7963, 0.6361, 0.7405], ["O", 0.6684, 0.1194, 0.9653], ["O", 0.6724, 0.1548, 0.8159], ["O", 0.9822, 0.2603, 0.9474], ["Al", 0.9312, 0.3074, 0.5186], ["Hf", 0.9348, 0.3285, 0.6334], ["O", 0.8034, 0.2618, 0.496], ["O", 0.1369, 0.6333, 0.4792], ["Al", 0.5318, 0.6413, 0.9138], ["O", 0.0331, 0.7919, 0.9532], ["O", 0.5141, 0.5345, 0.8736], ["O", 0.6325, 0.8005, 0.5372], ["O", 0.7797, 0.9521, 0.6505], ["O", 0.6067, 0.5098, 0.6804], ["O", 0.9725, 0.4529, 0.7618], ["Al", 0.4737, 0.594, 0.6791], ["O", 0.3513, 0.4931, 0.7999], ["O", 0.1927, 0.5065, 0.7243], ["Al", 0.1376, 0.1315, 0.7921], ["O", 0.5495, 0.3661, 0.8102], ["Al", 0.6943, 0.3029, 0.7923], ["O", 0.7035, 0.5139, 0.555], ["Al", 0.163, 0.6476, 0.5339], ["Hf", 0.8232, 0.5717, 0.6779], ["Hf", 0.219, 0.7438, 0.9374], ["O", 0.6597, 0.6379, 0.4675], ["Al", 0.788, 0.8428, 0.529], ["O", 0.5939, 0.0869, 0.5589], ["Al", 0.0866, 0.7706, 0.5985], ["O", 0.4088, 0.1861, 0.8347], ["Hf", 0.3057, 0.5665, 0.8634], ["O", 0.8698, 0.5053, 0.6209], ["O", 0.9947, 0.0731, 0.7792], ["Al", 0.5061, 0.9024, 0.9042], ["O", 0.5858, 0.9378, 0.6113], ["O", 0.1663, 0.0302, 0.5685], ["O", 0.42, 0.3337, 0.4795], ["O", 0.0062, 0.252, 0.698]]}, "definitions": "The barrier for holes is the channel's valence edge less the insulator's, and that for electrons is the insulator's conduction edge less the channel's. By our own rule, the glass's valence edge passes over one filled level for every 20 anions, which in oxides usually puts it 0.2 to 0.7 eV under the highest, and with nitrogen can put it further. Its conduction edge passes over up to as many empty levels that are spread over fewer than ten atoms.", "run_times": ["r²SCAN and HSE06 on the channel's crystal in our DFT code (8 atoms): 46 s on 16 vCPUs (Intel Xeon).", "melt, quench and vibrations of the glass with PET-MAD, 6 runs (110 atoms): 1,183 to 3,055 s each on 4 vCPUs (AMD EPYC, Intel Xeon).", "r²SCAN relaxation of the glass in our DFT code, 6 runs (110 atoms): 103 to 421 s each on 16 vCPUs (AMD EPYC, Intel Xeon).", "levels of the glass in our DFT code, once with HSE06 and twice with dielectric-dependent PBE0, 6 runs (110 atoms): 289 to 497 s each on 16 vCPUs (AMD EPYC).", "melt and quench of the insulator on the channel with PET-MAD, 10 runs (243 atoms): 482 to 1,352 s each on 16 vCPUs (AMD EPYC, Intel Xeon).", "r²SCAN relaxation of the stack in our DFT code, 10 runs (243 atoms): 328 to 723 s each on 16 vCPUs (AMD EPYC, Intel Xeon)."]}